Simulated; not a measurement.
{"formula": "Y3Au2In4", "space_group": "C2/m", "property": "plasma frequency and Fermi velocity", "method": {"name": "r²SCAN", "program": "The DFT code and BoltzTraP2 26.3.1", "known_error": "In our tests on 28 metals, its plasma frequencies missed the measured ones by 13% in the median and were mostly too high, most of all in the magnets Fe and FeSn, at 1.7 and 2.6 times the measured."}, "notes": ["BoltzTraP2 interpolated the bands from 2017 irreducible k-points. The sums over the Fermi surface are at 300 K, without spin–orbit coupling. The plasma frequency is Drude's, unscreened. All electrons are taken to have one mean free path λ, which isn't calculated. Correlations that make electrons heavier are left out."], "structure": {"cell": {"a": 11.169, "b": 4.72, "c": 9.04, "beta": 114.67}, "sites": [["Y", "2a", 0, 0, 0], ["Y", "4i", 0.3217, 0, 0.3552], ["Au", "4i", 0.3953, 0, 0.7259], ["In", "4i", 0.0248, 0, 0.3586], ["In", "4i", 0.2609, 0, 0.9186]], "relaxed_in": "r²SCAN", "starting_structure": "a calculated one from the Alexandria database"}, "values": {"plasma_frequency_eV": 2.97, "rms_fermi_velocity_1e5_m_per_s": 4.36, "resistivity_times_mean_free_path_1e-16_ohm_m2": 26.0, "lowest_plasma_frequency_eV": 2.49, "highest_plasma_frequency_eV": 3.69, "resistivity_times_mean_free_path_along_best_axis_1e-16_ohm_m2": 17.6, "resistivity_times_mean_free_path_along_worst_axis_1e-16_ohm_m2": 36.4}, "ground_state": {"method": "r²SCAN", "program": "dft", "energy_above_hull_meV_per_atom": 54, "magnetic_order": "none"}, "notes_on_the_results": {"notes": ["The plasma frequency is 3.69 eV at 4° from the normal to the bc plane, 2.59 at 4° from c and 2.49 along b, with a root mean square of 2.97. On their own k-mesh, these sums have 0.43 states per eV and atom at the Fermi level.", "The resistivity times λ is 17.6 × 10⁻¹⁶ Ω m² at 8° from the normal to the bc plane, 32.5 at 8° from c and 36.4 along b, with a harmonic mean of 26.0."]}, "run_times": {"this_property": ["r²SCAN single point with band energies, 8 runs (9 atoms, 240 k-points): from 12 s (bands at 104 k-points) to 32 s (bands at 1,008 k-points) on 16 vCPUs (AMD EPYC), summing to 3.0 min.", "BoltzTraP2, band interpolation and Boltzmann transport, 4 runs (9 atoms, 6 bands): from 3 s (104 irreducible k-points) to 20 s (2,017 irreducible k-points) on 4 vCPUs (AMD EPYC), summing to 32 s.", "Together these used 49 vCPU-minutes."]}}